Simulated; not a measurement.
{"material": "amorphous SiO₂/largely crystalline HfO₂ with an oxide layer of 75% Ca and 25% Li", "family": "dipole layers between amorphous silica and largely crystalline hafnia", "design": {"dopant": "Ca", "codopant": "Li", "share": 25}, "added_cations_1e14_per_cm2": {"Ca": 5.44, "Li": 1.81}, "method": "Learned potentials made this structure. NEP89 quenched the two films, and PET-MAD relaxed them, and then, with every mass set to 25 u, melted the middle of the stack at 5000 K, held it at 3200 K for 4.5 ps, cooled it to 1400 K in 9 ps and then to 100 K, and relaxed it. r²SCAN at 500 eV (PAW, Γ point, dipole correction) then relaxed it for up to 12 steps, towards 0.12 eV/Å. Atoms tagged 0 stayed where the potentials put them, and those tagged 2 moved as one body. The undoped stacks' and crystalline oxides' values were calculated beforehand in the DFT code, with the same PAW files. A threshold shift is the vacuum step of a blank, which is the same stack with a layer of HfO₂, less this stack's.", "check_against_measurements": "This method missed its check: for six elements, differences between mean shifts were 0.32 V off, where 0.25 was allowed and predicting no change gives 0.44. That supports a large change's direction, and not its size. The other quantities are unchecked. No measured shift was compared for Ca. No measured shift was compared for Li.", "limits": "There is no silicon channel, gate metal or fixed charge, and the layer was put at the interface by hand. The potentials have no explicit long-range electrostatics. PET-MAD's energies favour large dipoles more than r²SCAN's do, so it probably exaggerates differences between layers. The slab's free faces can set its gap. The melt's height is fixed by an assumed volume for each oxide, which the added thickness mostly repeats.", "note": "This is one small glass. Its step scatters from glass to glass by 0.6 to 1.2 V, depending on the layer, so only the mean of many is a prediction. A state's shares are as the DFT code divides it among the atoms, and another division would give other shares.", "zero_of_the_shifts": "The blank only adds HfO₂ to HfO₂, which should shift nothing, yet its vacuum step lies 0.26 ± 0.05 V from that of the stack with no layer, for an unknown cause. So the zero of these shifts is unsure by about that much, and those from the blank were mostly more negative than the measured ones.", "threshold_shift_of_all_cells_V": {"mean": -0.834, "standard_error": 0.082, "cells": 124, "mean_from_the_stack_with_no_layer": -0.563}, "r2SCAN": {"vacuum_step_hafnia_less_silica_eV": 0.323, "slab_gap_eV": 3.741, "highest_filled_state_shares": {"O": 0.94, "Si": 0.0, "Hf": 0.05, "Li": 0.0, "Ca": 0.01}, "lowest_empty_state_shares": {"O": 0.64, "Si": 0.25, "Hf": 0.04, "Li": 0.05, "Ca": 0.02}, "threshold_shift_V": -2.114, "largest_force_left_eV_per_angstrom": 0.356, "dopants": {"Ca": {"effective_coordination_number": 4.61, "oxygen_bond_angstrom": 2.299, "share_of_its_oxygens_on_Si": 0.5, "share_of_its_oxygens_on_Hf": 0.71}, "Li": {"effective_coordination_number": 2.63, "oxygen_bond_angstrom": 1.916, "share_of_its_oxygens_on_Si": 1.0, "share_of_its_oxygens_on_Hf": 0.33}}, "Si_O_Si_bridges": 41, "oxygens_on_one_Si": 14, "O_O_bonds": 0}, "structure_from_the_learned_potentials": {"cell_angstrom": [10.5, 10.5, 28.0], "elements": "O O Si O Si O Si O O O O Si O Si O O Si O O O O O O Si O O O O Si O O O Si Si Si O O Si O O Si O Si O O Si Si O O Si O Si Si O Si Si O O O O O O O O O O O Si O O Si Si Hf O O Hf O Hf Hf O O O O O O Hf O Hf O O O O O Hf Hf O Hf Hf O O Hf Hf O O Hf Hf Hf O O Hf O Hf O O O O O O Hf Hf O O O Hf O Hf O O O O O O O O O O O O Hf O O O Hf Hf Li O O O Ca O Ca O O Li Ca Ca Ca Ca O", "tags": "111000110001001010101111110011110111101001001100010100001011100110110101222222112212222211212222122111211211212111222212121211211121111121121121111111111111111", "positions_angstrom": [[8.875, 4.914, 9.566], [3.789, 5.653, 9.695], [1.587, 7.6, 11.26], [10.055, 2.446, 8.832], [4.059, 4.326, 5.882], [10.076, 6.903, 7.674], [0.722, 4.77, 12.316], [8.0, 1.928, 12.35], [9.13, 8.247, 5.795], [6.52, 6.773, 7.637], [8.006, 0.011, 5.727], [3.903, 9.883, 11.485], [5.602, 4.932, 5.816], [1.937, 6.441, 5.574], [1.164, 7.454, 9.632], [5.473, 0.71, 6.464], [5.068, 6.424, 10.432], [7.048, 4.171, 7.869], [9.65, 5.397, 12.419], [9.766, 10.467, 7.58], [8.93, 0.575, 10.154], [5.405, 7.854, 9.635], [3.989, 0.233, 10.074], [3.263, 1.477, 9.354], [3.889, 2.984, 9.555], [0.29, 8.15, 11.986], [3.003, 5.303, 5.036], [2.064, 6.485, 7.199], [8.846, 0.616, 11.814], [7.111, 4.42, 12.773], [1.585, 4.093, 8.979], [10.248, 9.759, 16.004], [3.913, 1.186, 6.308], [8.43, 5.159, 13.486], [7.36, 4.429, 9.478], [5.381, 9.43, 11.939], [1.642, 5.992, 11.678], [9.46, 9.825, 6.09], [6.415, 5.58, 10.084], [7.665, 1.368, 7.922], [1.809, 9.397, 5.831], [7.983, 8.109, 9.71], [6.841, 5.403, 6.813], [6.835, 9.361, 7.84], [7.95, 6.618, 14.019], [0.818, 2.884, 9.815], [6.793, 7.977, 8.696], [0.389, 10.054, 5.306], [3.007, 0.001, 5.599], [4.472, 1.454, 13.496], [3.948, 2.685, 5.59], [3.239, 4.357, 8.926], [1.074, 7.456, 8.034], [0.328, 6.162, 5.269], [9.141, 1.09, 8.596], [9.542, 6.713, 6.147], [3.465, 0.516, 12.601], [3.537, 4.511, 7.362], [1.746, 1.574, 9.944], [6.937, 3.135, 10.388], [0.447, 3.551, 11.211], [3.166, 1.264, 7.754], [1.465, 8.93, 7.394], [10.204, 0.684, 12.646], [4.869, 6.498, 11.994], [2.218, 7.992, 5.069], [8.027, 9.781, 12.327], [6.831, 2.977, 12.0], [8.254, 5.712, 6.034], [2.86, 8.613, 11.375], [6.946, 0.243, 6.97], [2.657, 2.352, 15.833], [9.865, 8.779, 22.527], [2.862, 2.282, 20.958], [8.111, 4.686, 22.954], [8.114, 0.871, 21.438], [9.86, 2.284, 20.955], [4.613, 0.871, 21.442], [3.157, 2.492, 18.916], [4.827, 3.484, 18.982], [2.862, 7.529, 20.942], [1.114, 9.923, 22.959], [7.759, 0.612, 19.402], [8.117, 9.928, 22.959], [9.864, 5.002, 21.139], [6.364, 8.78, 22.531], [6.362, 10.256, 21.149], [1.115, 6.117, 21.422], [7.97, 9.146, 15.07], [6.49, 0.173, 17.375], [4.61, 9.927, 22.964], [2.57, 9.226, 17.504], [9.869, 7.53, 20.939], [2.864, 3.535, 22.54], [6.363, 3.538, 22.535], [8.111, 2.242, 22.911], [10.141, 2.72, 18.853], [9.862, 3.536, 22.537], [9.865, 10.256, 21.143], [0.078, 9.198, 18.69], [8.175, 7.209, 16.064], [6.596, 9.389, 19.007], [4.615, 2.24, 22.915], [1.497, 3.775, 18.837], [9.792, 7.442, 18.812], [1.114, 0.87, 21.437], [8.483, 0.11, 16.565], [1.067, 6.432, 19.138], [1.113, 7.481, 22.897], [1.016, 10.439, 17.472], [1.114, 4.68, 22.955], [8.097, 3.592, 16.475], [8.087, 3.259, 18.658], [2.756, 6.446, 17.108], [6.364, 5.003, 21.134], [8.116, 7.487, 22.893], [6.359, 2.282, 20.954], [2.865, 5.0, 21.141], [3.141, 7.559, 18.671], [8.114, 6.12, 21.42], [5.458, 8.054, 14.797], [4.615, 4.684, 22.955], [8.205, 6.302, 19.363], [2.863, 8.778, 22.529], [1.295, 1.226, 19.21], [6.4, 9.351, 13.744], [1.109, 2.237, 22.912], [4.467, 6.259, 19.378], [8.426, 1.751, 15.514], [5.399, 2.417, 12.539], [6.365, 7.533, 20.941], [1.178, 4.121, 13.65], [9.76, 1.187, 17.711], [3.399, 1.572, 17.087], [6.304, 2.921, 16.861], [7.983, 8.472, 17.766], [4.617, 7.486, 22.893], [4.936, 8.641, 18.388], [6.325, 2.055, 18.662], [2.863, 10.254, 21.146], [10.047, 3.94, 17.186], [4.678, 0.915, 19.359], [4.614, 6.119, 21.42], [1.26, 5.162, 17.339], [10.0, 4.487, 8.236], [8.908, 4.217, 14.663], [2.392, 3.866, 16.294], [7.198, 5.57, 16.499], [10.046, 9.269, 13.764], [9.944, 6.697, 16.823], [9.382, 6.837, 10.602], [3.636, 2.368, 14.514], [5.407, 0.446, 14.387], [6.946, 9.255, 10.846], [4.456, 9.992, 16.568], [5.274, 6.009, 14.026], [10.354, 2.356, 14.231], [6.269, 5.265, 18.64], [1.361, 1.406, 15.66]]}, "structure_after_r2SCAN": {"cell_angstrom": [10.5, 10.5, 28.0], "elements": "O O Si O Si O Si O O O O Si O Si O O Si O O O O O O Si O O O O Si O O O Si Si Si O O Si O O Si O Si O O Si Si O O Si O Si Si O Si Si O O O O O O O O O O O Si O O Si Si Hf O O Hf O Hf Hf O O O O O O Hf O Hf O O O O O Hf Hf O Hf Hf O O Hf Hf O O Hf Hf Hf O O Hf O Hf O O O O O O Hf Hf O O O Hf O Hf O O O O O O O O O O O O Hf O O O Hf Hf Li O O O Ca O Ca O O Li Ca Ca Ca Ca O", "tags": "111000110001001010101111110011110111101001001100010100001011100110110101222222112212222211212222122111211211212111222212121211211121111121121121111111111111111", "positions_angstrom": [[8.912, 4.922, 9.543], [3.814, 5.629, 9.69], [1.695, 7.544, 11.234], [10.055, 2.446, 8.832], [4.059, 4.326, 5.882], [10.076, 6.903, 7.674], [0.827, 4.745, 12.324], [8.061, 1.848, 12.267], [9.13, 8.247, 5.795], [6.52, 6.773, 7.637], [8.006, 0.011, 5.727], [4.025, 9.813, 11.413], [5.602, 4.932, 5.816], [1.937, 6.441, 5.574], [1.204, 7.411, 9.618], [5.473, 0.71, 6.464], [5.102, 6.395, 10.43], [7.048, 4.171, 7.869], [9.757, 5.35, 12.327], [9.766, 10.467, 7.58], [8.963, 0.514, 10.112], [5.404, 7.814, 9.605], [4.033, 0.197, 10.017], [3.279, 1.45, 9.353], [3.899, 2.958, 9.558], [0.406, 8.106, 11.954], [3.003, 5.303, 5.036], [2.064, 6.485, 7.199], [8.965, 0.576, 11.772], [7.168, 4.344, 12.594], [1.6, 4.061, 8.972], [10.414, 9.47, 15.898], [3.913, 1.186, 6.308], [8.485, 5.056, 13.313], [7.402, 4.42, 9.458], [5.534, 9.416, 11.809], [1.752, 5.943, 11.656], [9.46, 9.825, 6.09], [6.439, 5.544, 10.069], [7.665, 1.368, 7.922], [1.809, 9.397, 5.831], [8.009, 8.102, 9.678], [6.841, 5.403, 6.813], [6.835, 9.361, 7.84], [7.978, 6.506, 13.82], [0.845, 2.85, 9.82], [6.793, 7.977, 8.696], [0.389, 10.054, 5.306], [3.007, 0.001, 5.599], [4.621, 1.35, 13.396], [3.948, 2.685, 5.59], [3.256, 4.335, 8.932], [1.074, 7.456, 8.034], [0.328, 6.162, 5.269], [9.141, 1.09, 8.596], [9.542, 6.713, 6.147], [3.567, 0.409, 12.554], [3.537, 4.511, 7.362], [1.754, 1.526, 9.913], [7.006, 3.064, 10.275], [0.571, 3.494, 11.246], [3.166, 1.264, 7.754], [1.465, 8.93, 7.394], [10.344, 0.696, 12.541], [4.925, 6.466, 11.989], [2.218, 7.992, 5.069], [8.207, 9.706, 12.248], [6.9, 2.885, 11.88], [8.254, 5.712, 6.034], [2.981, 8.544, 11.302], [6.946, 0.243, 6.97], [2.86, 1.995, 15.717], [10.076, 8.486, 22.211], [3.072, 1.989, 20.642], [8.321, 4.393, 22.638], [8.325, 0.579, 21.122], [10.07, 1.991, 20.639], [4.823, 0.579, 21.126], [3.076, 2.44, 18.567], [4.93, 3.054, 18.783], [3.073, 7.237, 20.626], [1.324, 9.631, 22.643], [8.013, 0.325, 18.992], [8.327, 9.635, 22.644], [10.074, 4.71, 20.823], [6.575, 8.488, 22.215], [6.573, 9.964, 20.833], [1.326, 5.825, 21.106], [8.128, 8.978, 14.927], [6.607, -0.087, 17.044], [4.821, 9.634, 22.648], [2.738, 8.833, 17.165], [10.079, 7.237, 20.623], [3.075, 3.242, 22.224], [6.574, 3.246, 22.219], [8.322, 1.949, 22.595], [10.216, 2.514, 18.587], [10.072, 3.243, 22.221], [10.076, 9.964, 20.827], [0.334, 8.989, 18.512], [8.314, 7.051, 15.889], [6.547, 9.225, 18.776], [4.826, 1.947, 22.599], [1.44, 3.674, 18.752], [9.934, 7.272, 18.556], [1.324, 0.578, 21.121], [8.669, -0.15, 16.582], [1.251, 6.24, 18.798], [1.324, 7.189, 22.581], [1.274, 10.155, 17.257], [1.324, 4.387, 22.639], [8.171, 3.36, 16.198], [8.191, 2.993, 18.336], [2.898, 6.04, 16.753], [6.574, 4.71, 20.818], [8.327, 7.195, 22.577], [6.569, 1.99, 20.639], [3.076, 4.707, 20.825], [3.319, 7.183, 18.319], [8.325, 5.828, 21.104], [5.539, 8.022, 14.658], [4.826, 4.392, 22.64], [8.422, 5.994, 19.046], [3.074, 8.486, 22.214], [1.545, 1.018, 18.924], [6.576, 9.258, 13.622], [1.32, 1.944, 22.596], [4.623, 5.887, 19.055], [8.573, 1.501, 15.428], [5.467, 2.32, 12.385], [6.576, 7.24, 20.625], [1.276, 4.154, 13.694], [10.083, 0.974, 17.45], [3.545, 1.135, 16.94], [6.353, 2.772, 16.586], [8.187, 8.282, 17.565], [4.828, 7.194, 22.577], [5.129, 8.192, 17.992], [6.426, 1.76, 18.326], [3.074, 9.962, 20.83], [10.186, 3.64, 16.821], [5.116, 0.286, 19.064], [4.825, 5.826, 21.104], [1.274, 4.981, 17.109], [10.075, 4.485, 8.244], [8.955, 4.021, 14.41], [2.545, 3.35, 16.532], [7.283, 5.414, 16.209], [10.234, 9.266, 13.71], [10.097, 6.438, 16.585], [9.425, 6.86, 10.615], [3.822, 2.286, 14.431], [5.594, 0.358, 14.239], [7.131, 9.4, 10.734], [4.617, 9.604, 16.26], [5.403, 5.938, 14.024], [10.527, 2.276, 14.224], [6.445, 4.958, 18.358], [1.599, 1.082, 15.34]]}, "run_times": ["melt and quench of 2 cells with the learned potential PET-MAD, 64 runs (159 atoms): 1,928 to 5,851 s each on 4 vCPUs (AMD EPYC, Intel Xeon).", "r²SCAN relaxation, 124 runs (159 atoms): 124 to 1,254 s each on 16 vCPUs (AMD EPYC, Intel Xeon).", "HSE06 single point, 4 runs (159 atoms): 362 to 1,818 s each on 16 vCPUs (AMD EPYC, Intel Xeon)."]}